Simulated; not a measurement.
{"material": "AlN with Sc on 16.7% of the cation sites, with the dopants in quasi-random arrangement 4, stress-free", "series": ["AlN with 8 Sc on cation sites, in a cell of 48 formula units, stress-free: the dopants' arrangement changes", "AlN with 8 X on cation sites, in a cell of 48 formula units, with the dopants in quasi-random arrangement 4, stress-free: the element X changes", "AlN with n Sc on cation sites, in a cell of 48 formula units, with the dopants in quasi-random arrangement 4, stress-free: the number n changes"], "method": "Plane-wave PAW DFT in our DFT code, with static nuclei, in a neutral periodic cell of 48 formula units, Al40Sc8N48. Structures were searched with the learned potential PET-MAD, which also proposed the steps, and relaxed on r²SCAN+rVV10's forces at the k-point (¼, ¼, ¼). Values in r²SCAN, PBEsol and LDA are each relaxed again in that functional, on its own lattice, and HSE06's are single points on the r²SCAN+rVV10 structures. Energies, gaps and charges are taken on four k-points that include Γ, after a search for lower electronic states, which also tries spin in the main method, and in the others if the gap is narrow. A gap is between the last filled and the first empty level there, a defect's included. The smooth cutoff is centred at 570 eV, or 510 eV in HSE06. The cell's size and c/a are free, and it keeps its hexagonal or cubic shape. The cations are in one fixed quasi-random arrangement. Coordinations are Hoppe's effective ones, with their weighted bond lengths. The layered structure is the wurtzite's own cell, relaxed with each column's mean buckling held at zero, so it needn't be a minimum. Rock salt and zinc blende have a quasi-random arrangement of their own. Two cells' levels are lined up by the mean electrostatic potential at their N atoms. There is no vibrational, surface or interface energy.", "known_errors": ["The checks against measurements give mean differences, for r²SCAN+rVV10 unless another method is named. Our marks were set beforehand. A value's is in brackets, and changes between compositions or stresses have to be within 50% of their size, with 80% going the right way.", "The lattice constant a, against AlScN and GaScN films: 0.8% off on 13 values (mark 1%); the changes are 31% off; 9 of 9 go the right way. This met our marks.", "The ratio c/a, against AlScN, AlBN, GaScN and ZnMgO films: 0.9% off on 20 values (mark 1.5%); the changes are 33% off; 12 of 12 go the right way. This met our marks.", "The HSE06 gap, against AlScN, AlBN, AlYN and ZnMgO films: 12% off on 13 values (mark 10%); the changes are 39% off; 7 of 8 go the right way. This missed our marks.", "The dopant's share past which rock salt is lower than wurtzite, against where it first appears in films: 33% off on 4 values (mark 25%). This missed our marks. It's 49% against 35 to 40% in AlScN, 37% against 58% in ZnMgO, and 19% against 30% in AlCrN.", "Other dopants weren't checked, nor the effects of vacancies or strain.", "VASP's r²SCAN+rVV10 differs by 1% on 7 energies (of 339 meV per formula unit on average).", "In undoped crystals, on 33 energies (of 350 meV per formula unit on average), the differences from the RPA are 3% for r²SCAN+rVV10, 5% for r²SCAN, 9% for PBEsol, 6% for LDA and 4% for HSE06.", "A doped cell's stress-free phases are searched twice, the second time harder. So a lower form may remain.", "Another quasi-random arrangement of the dopants changed 36 energies between phases by 5% on average, and 27 meV per formula unit at most."], "energy_over_the_wurtzite_phase_meV_per_formula_unit": {"layered hexagonal (held flat)": {"r²SCAN+rVV10": 132.1, "r²SCAN": 142.8, "PBEsol": 96.7, "LDA": 88.8, "HSE06": 130.8, "methods_agree_on_the_sign": "yes"}, "rock salt": {"r²SCAN+rVV10": 200.5, "r²SCAN": 244.2, "PBEsol": 113.5, "LDA": 94.5, "HSE06": 198.6, "methods_agree_on_the_sign": "yes"}, "zinc blende": {"r²SCAN+rVV10": 74.0, "r²SCAN": 73.7, "PBEsol": 69.5, "LDA": 71.3, "HSE06": 78.3, "methods_agree_on_the_sign": "yes"}}, "lowest_of_these": {"r²SCAN+rVV10": "wurtzite", "r²SCAN": "wurtzite", "PBEsol": "wurtzite", "LDA": "wurtzite", "HSE06": "wurtzite"}, "changes": {"from": "AlN with Sc on 16.7% of the cation sites, stress-free", "the wurtzite phase's own energy, in meV per formula unit": {"r²SCAN+rVV10": 5.5, "r²SCAN": 5.5, "PBEsol": 4.1, "LDA": 4.2, "HSE06": 5.4, "methods_agree_on_the_sign": "yes"}, "the layered hexagonal (held flat) phase's energy over the wurtzite phase's, in meV per formula unit": {"r²SCAN+rVV10": -10.6, "r²SCAN": -10.5, "PBEsol": -8.6, "LDA": -9.2, "HSE06": -9.8, "methods_agree_on_the_sign": "yes"}, "the rock salt phase's energy over the wurtzite phase's, in meV per formula unit": {"r²SCAN+rVV10": -5.9, "r²SCAN": -5.9, "PBEsol": -4.9, "LDA": -5.1, "HSE06": -5.7, "methods_agree_on_the_sign": "yes"}, "the zinc blende phase's energy over the wurtzite phase's, in meV per formula unit": {"r²SCAN+rVV10": -2.1, "r²SCAN": -2.1, "PBEsol": -1.2, "LDA": -1.3, "HSE06": -2.0, "methods_agree_on_the_sign": "too close to tell"}, "the wurtzite phase's gap, in eV": {"r²SCAN+rVV10": 0.08, "r²SCAN": 0.08, "PBEsol": 0.1, "LDA": 0.11, "HSE06": 0.08, "methods_agree_on_the_sign": "yes"}, "the wurtzite phase's last filled and first empty levels, in eV": {"HSE06": [0.01, 0.08]}}, "phases": {"wurtzite": {"search": "PET-MAD relaxed 51 starts, of which 51 kept this phase, and r²SCAN+rVV10 refined 2.", "r²SCAN+rVV10": {"a_A": 3.181, "c_A": 4.994, "c_over_a": 1.57, "mean_u": 0.3873, "least_and_most_buckling_of_a_column_A": [0.48, 0.61], "volume_per_cation_site_A3": 21.89, "by_element": {"Al": {"coordination": 4.0, "bond_A": 1.899, "bader_charge_e": 2.5}, "Sc": {"coordination": 4.0, "bond_A": 2.058, "bader_charge_e": 1.88}, "N": {"coordination": 3.9, "bond_A": 1.916, "bader_charge_e": -2.39}}}, "r²SCAN": {"a_A": 3.185, "c_A": 5.005}, "PBEsol": {"a_A": 3.188, "c_A": 4.994}, "LDA": {"a_A": 3.164, "c_A": 4.95}, "gap_eV": {"r²SCAN+rVV10": 4.34, "r²SCAN": 4.36, "PBEsol": 3.84, "LDA": 3.84, "HSE06": 5.24}}, "layered hexagonal (held flat)": {"r²SCAN+rVV10": {"a_A": 3.362, "c_A": 4.201, "c_over_a": 1.25, "mean_u": 0.5, "least_and_most_buckling_of_a_column_A": [0.0, 0.0], "volume_per_cation_site_A3": 20.56, "by_element": {"Al": {"coordination": 4.7, "bond_A": 1.961, "bader_charge_e": 2.52}, "Sc": {"coordination": 4.9, "bond_A": 2.096, "bader_charge_e": 1.88}, "N": {"coordination": 4.6, "bond_A": 1.978, "bader_charge_e": -2.41}}}, "r²SCAN": {"a_A": 3.366, "c_A": 4.208}, "PBEsol": {"a_A": 3.371, "c_A": 4.197}, "LDA": {"a_A": 3.345, "c_A": 4.157}, "gap_eV": {"r²SCAN+rVV10": 2.62, "r²SCAN": 2.63, "PBEsol": 2.2, "LDA": 2.16, "HSE06": 3.52}, "last_filled_and_first_empty_levels'_shifts_from_the_wurtzite_phase_eV": {"HSE06": [1.27, -0.44]}}, "rock salt": {"search": "PET-MAD relaxed 51 starts, of which 51 kept this phase, and r²SCAN+rVV10 refined 2.", "r²SCAN+rVV10": {"a_A": 4.126, "volume_per_cation_site_A3": 17.57, "by_element": {"Al": {"coordination": 5.9, "bond_A": 2.043, "bader_charge_e": 2.54}, "Sc": {"coordination": 5.9, "bond_A": 2.139, "bader_charge_e": 1.89}, "N": {"coordination": 5.9, "bond_A": 2.056, "bader_charge_e": -2.43}}}, "r²SCAN": {"a_A": 4.132}, "PBEsol": {"a_A": 4.131}, "LDA": {"a_A": 4.097}, "gap_eV": {"r²SCAN+rVV10": 2.47, "r²SCAN": 2.49, "PBEsol": 1.96, "LDA": 1.9, "HSE06": 3.32}, "last_filled_and_first_empty_levels'_shifts_from_the_wurtzite_phase_eV": {"HSE06": [1.06, -0.86]}}, "zinc blende": {"search": "PET-MAD relaxed 51 starts, of which 51 kept this phase, and r²SCAN+rVV10 refined 2.", "r²SCAN+rVV10": {"a_A": 4.449, "volume_per_cation_site_A3": 22.01, "by_element": {"Al": {"coordination": 4.0, "bond_A": 1.902, "bader_charge_e": 2.49}, "Sc": {"coordination": 4.0, "bond_A": 2.057, "bader_charge_e": 1.87}, "N": {"coordination": 3.9, "bond_A": 1.919, "bader_charge_e": -2.38}}}, "r²SCAN": {"a_A": 4.454}, "PBEsol": {"a_A": 4.455}, "LDA": {"a_A": 4.42}, "gap_eV": {"r²SCAN+rVV10": 3.53, "r²SCAN": 3.56, "PBEsol": 2.99, "LDA": 3.0, "HSE06": 4.29}, "last_filled_and_first_empty_levels'_shifts_from_the_wurtzite_phase_eV": {"HSE06": [-0.2, -1.15]}}}, "r²SCAN+rVV10_structure_of_the_wurtzite_phase": {"cell_A": [[9.544, 0.0, 0.0], [0.0, 11.021, 0.0], [0.0, 0.0, 9.989]], "fractional_positions": {"Al": "0.9962 0.9989 0.0009; 0.1578 0.2511 0.0046; 0.9995 0.1644 0.2492; 0.1638 0.4213 0.2523; 0.9993 0.9962 0.5007; 0.9998 0.1654 0.7525; 0.1610 0.4156 0.7510; 0.9952 0.4999 0.0009; 0.1612 0.7511 0.0014; 0.0047 0.6678 0.2517; 0.1630 0.9179 0.2532; 0.9993 0.5044 0.5016; 0.1656 0.7506 0.4999; 0.0012 0.6656 0.7507; 0.1598 0.9136 0.7484; 0.3292 0.1679 0.2535; 0.4945 0.4166 0.2566; 0.3328 0.9957 0.5071; 0.5007 0.2530 0.5064; 0.3281 0.1691 0.7481; 0.5021 0.4213 0.7455; 0.5018 0.7480 0.9949; 0.3284 0.6652 0.2550; 0.3309 0.5043 0.5034; 0.4996 0.7455 0.5070; 0.3307 0.6710 0.7482; 0.5046 0.9142 0.7535; 0.6779 0.9949 0.9999; 0.8415 0.2518 0.9975; 0.8395 0.4161 0.2513; 0.8329 0.2539 0.5042; 0.6717 0.1659 0.7538; 0.8344 0.4175 0.7506; 0.6725 0.4984 0.9996; 0.8403 0.7497 0.9978; 0.8449 0.9126 0.2497; 0.6684 0.4995 0.5025; 0.8365 0.7463 0.5040; 0.6696 0.6652 0.7527; 0.8360 0.9151 0.7533", "Sc": "0.1633 0.2498 0.4900; 0.3260 0.9981 0.9865; 0.4994 0.2541 0.9887; 0.3294 0.5057 0.9940; 0.4939 0.9134 0.2437; 0.6704 0.1740 0.2423; 0.6702 0.0000 0.4968; 0.6705 0.6624 0.2430", "N": "0.0023 0.0009 0.1914; 0.1638 0.2530 0.2027; 0.9823 0.1577 0.4385; 0.1650 0.4311 0.4415; 0.9981 0.0005 0.6910; 0.1626 0.2506 0.6958; 0.0000 0.1632 0.9431; 0.1500 0.4114 0.9409; 0.9999 0.5040 0.1923; 0.1676 0.7516 0.1946; 0.0007 0.6671 0.4428; 0.1666 0.9173 0.4456; 0.9986 0.5010 0.6917; 0.1642 0.7497 0.6891; 0.0017 0.6629 0.9409; 0.1464 0.9088 0.9360; 0.3169 0.0079 0.1933; 0.4829 0.2566 0.1953; 0.3471 0.1584 0.4458; 0.4974 0.4196 0.4499; 0.3324 0.9979 0.7031; 0.5006 0.2503 0.7013; 0.3160 0.1759 0.9347; 0.5115 0.4300 0.9313; 0.3304 0.5010 0.2030; 0.4868 0.7380 0.1823; 0.3330 0.6682 0.4467; 0.4896 0.9071 0.4520; 0.3298 0.5014 0.6976; 0.5022 0.7478 0.6977; 0.3294 0.6846 0.9354; 0.5158 0.9121 0.9451; 0.6820 0.9925 0.1928; 0.8522 0.2582 0.1853; 0.6665 0.1823 0.4495; 0.8362 0.4188 0.4433; 0.6694 0.9995 0.7040; 0.8353 0.2512 0.6955; 0.6826 0.1600 0.9466; 0.8341 0.4166 0.9402; 0.6670 0.4812 0.1904; 0.8504 0.7531 0.1861; 0.6676 0.6657 0.4524; 0.8468 0.9052 0.4390; 0.6699 0.5004 0.6918; 0.8350 0.7493 0.6956; 0.6725 0.6655 0.9475; 0.8377 0.9130 0.9419"}}, "run_times": ["one phase's search with PET-MAD, and its r²SCAN+rVV10 relaxations in our DFT code, 6 runs (96 atoms): 79 to 445 s each on 8 vCPUs (AMD EPYC, Intel Xeon).", "one route's r²SCAN+rVV10 relaxations and elastic bands in our DFT code, with starts and steps from PET-MAD (96 atoms): 410 s on 8 vCPUs (AMD EPYC).", "r²SCAN+rVV10 single points in our DFT code, with a search for lower electronic states and Bader charges (96 atoms): 506 s on 8 vCPUs (AMD EPYC).", "the phases, bands and saddle relaxed again in r²SCAN, in our DFT code, with steps from PET-MAD (96 atoms): 983 s on 8 vCPUs (Intel Xeon).", "r²SCAN single points in our DFT code, with a search for lower electronic states (96 atoms): 223 s on 8 vCPUs (AMD EPYC).", "the phases, bands and saddle relaxed again in PBEsol, in our DFT code, with steps from PET-MAD (96 atoms): 552 s on 8 vCPUs (Intel Xeon).", "PBEsol single points in our DFT code, with a search for lower electronic states (96 atoms): 58 s on 8 vCPUs (AMD EPYC).", "the phases, bands and saddle relaxed again in LDA, in our DFT code, with steps from PET-MAD (96 atoms): 278 s on 8 vCPUs (AMD EPYC).", "LDA single points in our DFT code, with a search for lower electronic states (96 atoms): 81 s on 8 vCPUs (Intel Xeon).", "HSE06 single points in our DFT code, with a search for lower electronic states (96 atoms): 1,683 s on 16 vCPUs (Intel Xeon)."]}